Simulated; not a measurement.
{"series": "Guests at the coincidence interface of Ru(0001) with N-terminated WC-type TaN(0001)", "what_changes": "the guest", "about": "These values are gathered from the members' own records, and the series may have further members that aren't given here. A pair of members is compared in the methods that have both. The methods disagree on it if two put it in opposite orders, each by more than any stated margin, and it's otherwise too close to tell if one is within that margin. Signs are counted likewise. A percentage is null where the mean size is within the margin. Agreement between methods doesn't show that they're right.", "quantities": [{"quantity": "segregation energy, in eV: the guest's lowest form at the interface less its lowest in the bulk, so negative where it's bound", "methods_and_checks": [{"for": ["H", "B", "C", "N", "O", "Mg", "Al", "P", "S", "Cl", "Ti", "Ni", "Cu", "Zn", "Mo", "Ag", "Sn", "Ta", "W"], "about": "r²SCAN relaxations, from a learned potential's search, with the other methods as single points on those structures, scaled to their own lattices. They're at 0 K, with one guest in a small periodic cell. In our tests on 6 cases at interfaces, twice the area moved the lowest segregation energy by 0.04 eV on average (8% of the mean size, and at most 0.11 eV), and the change in the work of separation by 0.07 eV on average (8% of the mean size, and at most 0.18 eV). Harder searches on other potentials found a form over 0.05 eV lower, in the bulk or at the interface, in none of 20 random cases, and on the faces in 4 of 20. None of those tests had a compound wire or SiO2. Too few measurements could be compared to pass or fail our segregation energies at interfaces. Against the only one, a loosely measured enthalpy at Al's interface with Al₂O₃, r²SCAN bound the guest too weakly, by 57% of the measured size."}, {"for": ["Mn", "Co"], "about": "r²SCAN relaxations, from a learned potential's search, with the other methods as single points on those structures, scaled to their own lattices. They're at 0 K, with one guest in a small periodic cell. In our tests on 6 cases at interfaces, twice the area moved the lowest segregation energy by 0.04 eV on average (8% of the mean size, and at most 0.11 eV), and the change in the work of separation by 0.07 eV on average (8% of the mean size, and at most 0.18 eV). Harder searches on other potentials found a form over 0.05 eV lower, in the bulk or at the interface, in none of 20 random cases, and on the faces in 4 of 20. None of those tests had a compound wire or SiO2. Too few measurements could be compared to pass or fail our segregation energies at interfaces. Against the only one, a loosely measured enthalpy at Al's interface with Al₂O₃, r²SCAN bound the guest too weakly, by 57% of the measured size."}], "members": [{"member": "H", "r²SCAN": 0.03, "PBEsol": 0.02, "RPBE": 0.03}, {"member": "B", "r²SCAN": -0.76, "PBEsol": -0.64, "RPBE": -0.62}, {"member": "C", "r²SCAN": -0.62, "PBEsol": -0.6, "RPBE": -0.53}, {"member": "N", "r²SCAN": -0.78, "PBEsol": -0.58}, {"member": "O", "r²SCAN": -2.1, "PBEsol": -2.07, "RPBE": -2.14}, {"member": "Mg", "r²SCAN": -2.26, "PBEsol": -2.23, "RPBE": -2.06}, {"member": "Al", "r²SCAN": -0.96, "PBEsol": -1.04}, {"member": "P", "PBEsol": -0.78, "RPBE": -1.05}, {"member": "S", "r²SCAN": -1.98, "PBEsol": -1.89, "RPBE": -1.97}, {"member": "Cl", "r²SCAN": -2.3, "PBEsol": -2.2, "RPBE": -2.18}, {"member": "Ti", "r²SCAN": -2.27, "PBEsol": -2.29, "RPBE": -2.09}, {"member": "Mn", "r²SCAN": -1.1, "PBEsol": -0.66, "RPBE": -0.78}, {"member": "Co", "r²SCAN": -0.65, "RPBE": -0.36}, {"member": "Ni", "r²SCAN": -0.58, "PBEsol": -0.55, "RPBE": -0.54}, {"member": "Cu"}, {"member": "Zn"}, {"member": "Mo", "r²SCAN": -0.88, "PBEsol": -0.95, "RPBE": -0.77}, {"member": "Ag"}, {"member": "Sn", "r²SCAN": -0.42, "PBEsol": -0.46, "RPBE": -0.43}, {"member": "Ta", "r²SCAN": -1.78, "PBEsol": -1.84, "RPBE": -1.63}, {"member": "W", "r²SCAN": -0.7, "PBEsol": -0.79, "RPBE": -0.6}]}, {"quantity": "change in the ideal work of separation, in eV for each guest, when the interface is parted into two free faces, with the guest on the face of the wire", "methods_and_checks": [{"for": ["H", "B", "C", "N", "O", "Mg", "Al", "P", "S", "Cl", "Ti", "Ni", "Cu", "Zn", "Mo", "Ag", "Sn", "Ta", "W"], "about": "r²SCAN relaxations, from a learned potential's search, with the other methods as single points on those structures, scaled to their own lattices. They're at 0 K, with one guest in a small periodic cell. In our tests on 6 cases at interfaces, twice the area moved the lowest segregation energy by 0.04 eV on average (8% of the mean size, and at most 0.11 eV), and the change in the work of separation by 0.07 eV on average (8% of the mean size, and at most 0.18 eV). Harder searches on other potentials found a form over 0.05 eV lower, in the bulk or at the interface, in none of 20 random cases, and on the faces in 4 of 20. None of those tests had a compound wire or SiO2. This sort missed its lab check, of the sign of a guest's effect on adhesion. With the guest in the lowest form that counted on either face, r²SCAN (in some cases r²SCAN+rVV10) had the right sign in 12 of 13 cases where it lowers a measured adhesion, and in 6 of 11 where it raises one (3 of 11 before we found values on oxides' faces unsound, and stopped counting them). With the guest kept on the wire's face those were 9 of 13 and 9 of 11. Most of the measurements are loose, and a bare face can be far more reactive than a real one."}, {"for": ["Mn", "Co"], "about": "r²SCAN relaxations, from a learned potential's search, with the other methods as single points on those structures, scaled to their own lattices. They're at 0 K, with one guest in a small periodic cell. In our tests on 6 cases at interfaces, twice the area moved the lowest segregation energy by 0.04 eV on average (8% of the mean size, and at most 0.11 eV), and the change in the work of separation by 0.07 eV on average (8% of the mean size, and at most 0.18 eV). Harder searches on other potentials found a form over 0.05 eV lower, in the bulk or at the interface, in none of 20 random cases, and on the faces in 4 of 20. None of those tests had a compound wire or SiO2. This sort missed its lab check, of the sign of a guest's effect on adhesion. With the guest in the lowest form that counted on either face, r²SCAN (in some cases r²SCAN+rVV10) had the right sign in 12 of 13 cases where it lowers a measured adhesion, and in 6 of 11 where it raises one (3 of 11 before we found values on oxides' faces unsound, and stopped counting them). With the guest kept on the wire's face those were 9 of 13 and 9 of 11. Most of the measurements are loose, and a bare face can be far more reactive than a real one."}], "members": [{"member": "H", "note": "So its faces are metastable, and the value of a guest that disturbs them is unsure by up to about 0.5 eV.", "r²SCAN": -0.99, "PBEsol": -0.92, "RPBE": -0.91}, {"member": "B", "note": "So its faces are metastable, and the value of a guest that disturbs them is unsure by up to about 0.5 eV.", "r²SCAN": -0.4, "PBEsol": -0.46, "RPBE": -0.3}, {"member": "C", "note": "So its faces are metastable, and the value of a guest that disturbs them is unsure by up to about 0.5 eV.", "r²SCAN": -1.09, "PBEsol": -0.97, "RPBE": -1.0}, {"member": "N", "note": "So its faces are metastable, and the value of a guest that disturbs them is unsure by up to about 0.5 eV.", "r²SCAN": -2.31, "PBEsol": -2.45, "RPBE": -2.16}, {"member": "O", "note": "Relaxed again without the guest, the host of the form on the TaN ends in another form, 0.57 eV below the clean parted cell in r²SCAN. The guest's energies there count from that host. If it takes that form only once the guest has gone, they're too high by as much. So its faces are metastable, and the value of a guest that disturbs them is unsure by up to about 0.5 eV.", "r²SCAN": -2.15, "PBEsol": -2.34, "RPBE": -2.06}, {"member": "Mg", "note": "So its faces are metastable, and the value of a guest that disturbs them is unsure by up to about 0.5 eV.", "r²SCAN": 0.59, "PBEsol": 0.46, "RPBE": 0.55}, {"member": "Al", "note": "So its faces are metastable, and the value of a guest that disturbs them is unsure by up to about 0.5 eV.", "r²SCAN": -0.07, "PBEsol": -0.07, "RPBE": -0.01}, {"member": "P", "note": "So its faces are metastable, and the value of a guest that disturbs them is unsure by up to about 0.5 eV.", "r²SCAN": -1.66, "PBEsol": -1.57, "RPBE": -1.4}, {"member": "S", "note": "Relaxed again without the guest, the host of the form on the TaN ends in another form, 0.57 eV below the clean parted cell in r²SCAN. The guest's energies there count from that host. If it takes that form only once the guest has gone, they're too high by as much. So its faces are metastable, and the value of a guest that disturbs them is unsure by up to about 0.5 eV.", "r²SCAN": -2.78, "PBEsol": -2.65, "RPBE": -2.54}, {"member": "Cl", "note": "Relaxed again without the guest, the host of the form on the TaN ends in another form, 0.57 eV below the clean parted cell in r²SCAN. The guest's energies there count from that host. If it takes that form only once the guest has gone, they're too high by as much. So its faces are metastable, and the value of a guest that disturbs them is unsure by up to about 0.5 eV.", "r²SCAN": -4.05, "PBEsol": -3.91, "RPBE": -3.86}, {"member": "Ti", "note": "So its faces are metastable, and the value of a guest that disturbs them is unsure by up to about 0.5 eV.", "r²SCAN": 1.72, "PBEsol": 1.8, "RPBE": 1.61}, {"member": "Mn", "note": "So its faces are metastable, and the value of a guest that disturbs them is unsure by up to about 0.5 eV.", "r²SCAN": 0.45, "PBEsol": 0.57, "RPBE": 0.46}, {"member": "Co", "r²SCAN": 0.24, "RPBE": 0.12}, {"member": "Ni", "note": "So its faces are metastable, and the value of a guest that disturbs them is unsure by up to about 0.5 eV.", "r²SCAN": 0.16, "PBEsol": 0.1, "RPBE": 0.11}, {"member": "Cu", "note": "So its faces are metastable, and the value of a guest that disturbs them is unsure by up to about 0.5 eV.", "r²SCAN": 0.05, "PBEsol": -0.02, "RPBE": -0.01}, {"member": "Zn", "note": "So its faces are metastable, and the value of a guest that disturbs them is unsure by up to about 0.5 eV.", "r²SCAN": -0.25, "PBEsol": -0.33, "RPBE": -0.3}, {"member": "Mo", "note": "So its faces are metastable, and the value of a guest that disturbs them is unsure by up to about 0.5 eV.", "r²SCAN": 0.47, "PBEsol": 0.58, "RPBE": 0.4}, {"member": "Ag", "note": "Relaxed again without the guest, the host of the form on the TaN ends in another form, 0.57 eV below the clean parted cell in r²SCAN. The guest's energies there count from that host. If it takes that form only once the guest has gone, they're too high by as much. So its faces are metastable, and the value of a guest that disturbs them is unsure by up to about 0.5 eV.", "r²SCAN": -0.91, "PBEsol": -0.91, "RPBE": -1.18}, {"member": "Sn", "note": "So its faces are metastable, and the value of a guest that disturbs them is unsure by up to about 0.5 eV.", "r²SCAN": -2.04, "PBEsol": -2.06, "RPBE": -1.87}, {"member": "Ta", "note": "So its faces are metastable, and the value of a guest that disturbs them is unsure by up to about 0.5 eV.", "r²SCAN": 1.29, "PBEsol": 1.41, "RPBE": 1.2}, {"member": "W", "note": "In r²SCAN, on the faces, the final single point has forces of up to 0.30 eV/Å, so the form may lie somewhat lower. So its faces are metastable, and the value of a guest that disturbs them is unsure by up to about 0.5 eV.", "r²SCAN": 0.27, "PBEsol": 0.41, "RPBE": 0.22}], "agreement": {"margin": 0.05, "RPBE against r²SCAN": {"on_each_member's_sign": {"agree": 19, "disagree": 0, "too_close_to_tell": 2}, "on_each_pair's_order": {"agree": 203, "disagree": 2, "too_close_to_tell": 5}, "mean_difference": 0.0252, "mean_absolute_difference_as_percent_of_the_mean_size": 9.8, "mean_absolute_difference_in_changes_between_members_as_percent_of_their_mean_size": 9.5}, "PBEsol against r²SCAN": {"on_each_member's_sign": {"agree": 19, "disagree": 0, "too_close_to_tell": 1}, "on_each_pair's_order": {"agree": 183, "disagree": 2, "too_close_to_tell": 5}, "mean_difference": 0.0185, "mean_absolute_difference_as_percent_of_the_mean_size": 7.9, "mean_absolute_difference_in_changes_between_members_as_percent_of_their_mean_size": 7.3}}}, {"quantity": "change in the ideal work of separation, in eV for each guest, when the interface is parted into two free faces, with the guest on the face of the other material", "methods_and_checks": [{"for": ["H", "B", "C", "N", "O", "Mg", "Al", "P", "S", "Cl", "Ti", "Ni", "Cu", "Zn", "Mo", "Ag", "Sn", "Ta", "W"], "about": "r²SCAN relaxations, from a learned potential's search, with the other methods as single points on those structures, scaled to their own lattices. They're at 0 K, with one guest in a small periodic cell. In our tests on 6 cases at interfaces, twice the area moved the lowest segregation energy by 0.04 eV on average (8% of the mean size, and at most 0.11 eV), and the change in the work of separation by 0.07 eV on average (8% of the mean size, and at most 0.18 eV). Harder searches on other potentials found a form over 0.05 eV lower, in the bulk or at the interface, in none of 20 random cases, and on the faces in 4 of 20. None of those tests had a compound wire or SiO2. This sort missed its lab check, of the sign of a guest's effect on adhesion. With the guest in the lowest form that counted on either face, r²SCAN (in some cases r²SCAN+rVV10) had the right sign in 12 of 13 cases where it lowers a measured adhesion, and in 6 of 11 where it raises one (3 of 11 before we found values on oxides' faces unsound, and stopped counting them). With the guest kept on the wire's face those were 9 of 13 and 9 of 11. Most of the measurements are loose, and a bare face can be far more reactive than a real one."}, {"for": ["Mn", "Co"], "about": "r²SCAN relaxations, from a learned potential's search, with the other methods as single points on those structures, scaled to their own lattices. They're at 0 K, with one guest in a small periodic cell. In our tests on 6 cases at interfaces, twice the area moved the lowest segregation energy by 0.04 eV on average (8% of the mean size, and at most 0.11 eV), and the change in the work of separation by 0.07 eV on average (8% of the mean size, and at most 0.18 eV). Harder searches on other potentials found a form over 0.05 eV lower, in the bulk or at the interface, in none of 20 random cases, and on the faces in 4 of 20. None of those tests had a compound wire or SiO2. This sort missed its lab check, of the sign of a guest's effect on adhesion. With the guest in the lowest form that counted on either face, r²SCAN (in some cases r²SCAN+rVV10) had the right sign in 12 of 13 cases where it lowers a measured adhesion, and in 6 of 11 where it raises one (3 of 11 before we found values on oxides' faces unsound, and stopped counting them). With the guest kept on the wire's face those were 9 of 13 and 9 of 11. Most of the measurements are loose, and a bare face can be far more reactive than a real one."}], "members": [{"member": "H", "note": "So its faces are metastable, and the value of a guest that disturbs them is unsure by up to about 0.5 eV.", "r²SCAN": -1.58, "PBEsol": -1.36, "RPBE": -1.45}, {"member": "B", "note": "So its faces are metastable, and the value of a guest that disturbs them is unsure by up to about 0.5 eV.", "r²SCAN": -1.61, "PBEsol": -1.81, "RPBE": -1.31}, {"member": "C", "note": "So its faces are metastable, and the value of a guest that disturbs them is unsure by up to about 0.5 eV.", "r²SCAN": 0.25, "PBEsol": 0.16, "RPBE": 0.43}, {"member": "N", "note": "So its faces are metastable, and the value of a guest that disturbs them is unsure by up to about 0.5 eV.", "r²SCAN": 0.01, "PBEsol": 0.04, "RPBE": -0.21}, {"member": "O", "note": "Relaxed again without the guest, the host of the form on the TaN ends in another form, 0.57 eV below the clean parted cell in r²SCAN. The guest's energies there count from that host. If it takes that form only once the guest has gone, they're too high by as much. So its faces are metastable, and the value of a guest that disturbs them is unsure by up to about 0.5 eV.", "r²SCAN": -2.74, "PBEsol": -2.73, "RPBE": -2.97}, {"member": "Mg", "note": "So its faces are metastable, and the value of a guest that disturbs them is unsure by up to about 0.5 eV.", "r²SCAN": -0.79, "PBEsol": -0.78, "RPBE": -0.39}, {"member": "Al", "note": "So its faces are metastable, and the value of a guest that disturbs them is unsure by up to about 0.5 eV.", "r²SCAN": -0.29, "PBEsol": -0.23, "RPBE": 0.09}, {"member": "P", "note": "So its faces are metastable, and the value of a guest that disturbs them is unsure by up to about 0.5 eV.", "r²SCAN": -0.58, "PBEsol": -0.69, "RPBE": -0.18}, {"member": "S", "note": "Relaxed again without the guest, the host of the form on the TaN ends in another form, 0.57 eV below the clean parted cell in r²SCAN. The guest's energies there count from that host. If it takes that form only once the guest has gone, they're too high by as much. So its faces are metastable, and the value of a guest that disturbs them is unsure by up to about 0.5 eV.", "r²SCAN": -1.45, "PBEsol": -1.06, "RPBE": -1.54}, {"member": "Cl", "note": "Relaxed again without the guest, the host of the form on the TaN ends in another form, 0.57 eV below the clean parted cell in r²SCAN. The guest's energies there count from that host. If it takes that form only once the guest has gone, they're too high by as much. So its faces are metastable, and the value of a guest that disturbs them is unsure by up to about 0.5 eV.", "r²SCAN": -5.21, "PBEsol": -4.81, "RPBE": -5.18}, {"member": "Ti", "note": "So its faces are metastable, and the value of a guest that disturbs them is unsure by up to about 0.5 eV.", "r²SCAN": -0.64, "PBEsol": -0.64, "RPBE": -0.39}, {"member": "Mn", "note": "So its faces are metastable, and the value of a guest that disturbs them is unsure by up to about 0.5 eV.", "r²SCAN": -0.38, "PBEsol": -0.31, "RPBE": -0.11}, {"member": "Co", "r²SCAN": 0.01, "RPBE": 0.23}, {"member": "Ni", "note": "So its faces are metastable, and the value of a guest that disturbs them is unsure by up to about 0.5 eV.", "r²SCAN": 0.23, "PBEsol": 0.1, "RPBE": 0.32}, {"member": "Cu", "note": "So its faces are metastable, and the value of a guest that disturbs them is unsure by up to about 0.5 eV.", "r²SCAN": 0.46, "PBEsol": 0.33, "RPBE": 0.51}, {"member": "Zn", "note": "So its faces are metastable, and the value of a guest that disturbs them is unsure by up to about 0.5 eV.", "r²SCAN": 0.33, "PBEsol": 0.28, "RPBE": 0.44}, {"member": "Mo", "note": "So its faces are metastable, and the value of a guest that disturbs them is unsure by up to about 0.5 eV.", "r²SCAN": 0.27, "PBEsol": 0.29, "RPBE": 0.32}, {"member": "Ag", "note": "Relaxed again without the guest, the host of the form on the TaN ends in another form, 0.57 eV below the clean parted cell in r²SCAN. The guest's energies there count from that host. If it takes that form only once the guest has gone, they're too high by as much. So its faces are metastable, and the value of a guest that disturbs them is unsure by up to about 0.5 eV.", "r²SCAN": -0.33, "PBEsol": -0.2}, {"member": "Sn", "note": "So its faces are metastable, and the value of a guest that disturbs them is unsure by up to about 0.5 eV.", "r²SCAN": -1.68, "PBEsol": -1.63, "RPBE": -1.46}, {"member": "Ta", "note": "So its faces are metastable, and the value of a guest that disturbs them is unsure by up to about 0.5 eV.", "r²SCAN": 0.42, "PBEsol": 0.4, "RPBE": 0.56}, {"member": "W", "note": "In r²SCAN, on the faces, the final single point has forces of up to 0.30 eV/Å, so the form may lie somewhat lower. So its faces are metastable, and the value of a guest that disturbs them is unsure by up to about 0.5 eV.", "r²SCAN": 0.69, "PBEsol": 0.76, "RPBE": 0.77}]}]}